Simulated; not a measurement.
{"formula": "Mg2ZrCu9", "space_group": "R-3m", "property": "Bader charges", "method": {"name": "r²SCAN, with Bader's analysis of the density", "program": "our DFT code", "known_error": "In our tests on over 100 crystals, our DFT code's and VASP's mean charges of an element differed by 0.01 e in the median, and by about 0.3 e at most, in perchlorates, where our DFT code's match a calculation with all the electrons."}, "notes": ["Sites are numbered by element in the order of the structure's list, and are given only where an element's atoms differ by 0.05 e or more.", "A Bader charge is not an oxidation state: in a salt it's usually smaller, and in an alloy it also counts how the atoms share the space.", "Our own script averages the atoms' charges, and gives any maximum of the density on a bond between two like atoms of a non-metal or metalloid to those atoms.", "Electrons between the atoms, as in an electride, count as an atom's unless the density has a maximum there."], "values": {"mean_charges_e": {"Mg": 1.57, "Zr": 1.62, "Cu": -0.53}, "charges_of_unlike_sites_e": {"Cu1": -0.76, "Cu2": -0.39, "Cu3": -0.54}, "mean_basin_volumes_Å3": {"Mg": 6.1, "Zr": 15.3, "Cu": 15.3}}, "structure": {"cell": {"a": 4.882, "c": 23.973}, "sites": [["Mg", "6c", 0, 0, 0.1431], ["Zr", "3a", 0, 0, 0], ["Cu", "3b", 0, 0, 0.5], ["Cu", "6c", 0, 0, 0.3332], ["Cu", "18h", 0.1656, 0.8344, 0.2496]], "relaxed_in": "r²SCAN", "starting_structure": "a calculated one from the Alexandria database"}, "ground_state": {"method": "r²SCAN", "program": "our DFT code", "energy_above_hull_meV_per_atom": 27, "magnetic_order": "none"}, "run_times": {"this_property": ["Our DFT code, r²SCAN single point with Bader charges (12 atoms, 500 k-points): 30 s on 4 vCPUs (AMD EPYC)."]}}